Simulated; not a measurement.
{"formula": "C32H20Cl4Cu2N2O8", "space_group": "C2/m", "property": "effective masses", "method": {"name": "r²SCAN+rVV10 without spin–orbit coupling or phonons, as the bare bands' conductivity masses, averaged over each edge's carriers at 300 K", "program": "The DFT code and BoltzTraP2 26.3.1"}, "notes": ["A carrier's mass is the harmonic mean over directions.", "The distance to the next band is the least at one k-point, among the states within 0.1 eV of the edge.", "The moments are held in their order, which a real crystal may have lost at 300 K. Another order, even of nearly the same energy, can halve or double a heavy mass.", "Values are capped at 50 mₑ. A heavier mass is only rough, and the interpolation's noise can make it far too light.", "Coordinates of k are in the reciprocal axes of the conventional cell.", "The remaining notes are on the crystal's structure and ground state.", "r²SCAN binds monovalent Cu in oxides too weakly against divalent Cu and the metal, by about 0.1 eV for each Cu atom in our test against measurement. So it makes Cu₂O unstable against CuO and Cu, though the real one is stable. r²SCAN binds monovalent Cu in halides too weakly against divalent Cu and the metal, by 0.3 to 0.5 eV for each Cu atom in our tests against measurement. So it makes the real CuCl, CuBr and CuI unstable, and halides with less Cu too stable.", "Without a U, the gap in r²SCAN+rVV10 of a compound with moments on an open d shell can be several times too narrow.", "r²SCAN+rVV10 can choose the wrong magnetic order, or give one to a crystal that really has none."], "caution": "Some of these results are doubtful; see the notes after them.", "structure": {"cell": {"a": 16.185, "b": 9.658, "c": 12.18, "beta": 122.84}, "sites": [["N", "4g", 0, 0.1432, 0], ["H", "8j", 0.0242, 0.2227, 0.7535], ["H", "8j", 0.1179, 0.2785, 0.4049], ["H", "8j", 0.1513, 0.1311, 0.1202], ["H", "8j", 0.1467, 0.2777, 0.6268], ["H", "8j", 0.2059, 0.2216, 0.878], ["Cu", "4g", 0, 0.3682, 0], ["C", "4i", 0.0142, 0, 0.739], ["C", "4i", 0.2172, 0, 0.8817], ["C", "4i", 0.3255, 0, 0.9435], ["C", "4i", 0.3554, 0, 0.364], ["C", "4i", 0.3896, 0, 0.6122], ["C", "4i", 0.4246, 0, 0.7536], ["C", "8j", 0.0639, 0.1258, 0.7773], ["C", "8j", 0.0838, 0.0718, 0.0666], ["C", "8j", 0.1227, 0.3753, 0.4528], ["C", "8j", 0.1396, 0.3743, 0.5772], ["C", "8j", 0.1658, 0.1248, 0.8487], ["O", "8j", 0.0599, 0.3836, 0.191], ["O", "8j", 0.1326, 0.3834, 0.0343], ["Cl", "4i", 0.1138, 0, 0.3599], ["Cl", "4i", 0.3438, 0, 0.2136]], "relaxed_in": "r²SCAN+rVV10", "starting_structure": "a measured one from the Crystallography Open Database"}, "values": {"electron_mass_mₑ": "over 50", "electron_masses_by_direction_mₑ": {"along a": "over 50", "along b": "over 50", "normal to the ab plane": "over 50"}, "electron_density_of_states_mass_mₑ": 17, "effective_density_of_conduction_states_at_300_K_per_cm3": 1.7e+21, "conduction_bottom_at": "zone-boundary point k = (1, 0, 0)", "distance_to_the_next_conduction_band_of_its_spin_eV": 0.98, "hole_mass_mₑ": 3.2, "hole_masses_by_direction_mₑ": {"along b": 1.1, "at 16° from a": "over 50", "at 16° from the normal to the ab plane": "over 50"}, "hole_density_of_states_mass_mₑ": 7.9, "effective_density_of_valence_states_at_300_K_per_cm3": 5.6e+20, "valence_top_at": "zone-boundary point k = (0.5, 0.5, −0.5)", "distance_to_the_next_valence_band_of_its_spin_eV": 0.48}, "ground_state": {"method": "r²SCAN+rVV10", "program": "dft", "energy_above_hull_meV_per_atom": 265, "magnetic_order": "antiferromagnetic"}, "notes_on_the_results": {"notes": ["Electrons, whose edge lies at the zone-boundary point k = (1, 0, 0): 230 mₑ along a, 520 along b and 3200 normal to the ab plane, with a harmonic mean of 460. Their density-of-states mass, with all bands and valleys, is 16.8 mₑ. At the edge's own wavevector, the next band of its spin lies 1.02 eV higher. Among the states within 0.1 eV of the edge, that vertical distance falls to about 0.98 eV.", "Holes, whose edge lies at the zone-boundary point k = (0.5, 0.5, −0.5): 1.08 mₑ along b, 15000 at 16° from a and 47000 at 16° from the normal to the ab plane, with a harmonic mean of 3.24. Their density-of-states mass, with all bands and valleys, is 7.93 mₑ. At the edge's own wavevector, the next band of its spin lies 0.59 eV lower. Among the states within 0.1 eV of the edge, that vertical distance falls to about 0.48 eV.", "The gap of these bands, 1.37 eV, is well under HSE06's, 3.89, but HSE06 can overstate the gaps of such compounds, so either may be the nearer."], "on_the_method": {"known_error": "We have no test on magnets or on bands as narrow as its electrons' and holes', whose masses depend strongly on the functional, and whose real carriers often hop as small polarons."}}, "run_times": {"this_property": ["r²SCAN+rVV10 single point with band energies, 5 runs (68 atoms, 48 k-points, spin-polarised): from 66 s (bands at 1 k-point) to 9.3 min (bands at 320 k-points) on 16 vCPUs (AMD EPYC), summing to 27 min.", "BoltzTraP2, band interpolation and Boltzmann transport (68 atoms, 4 bands, 148 irreducible k-points): 3 s on 4 vCPUs (AMD EPYC).", "Together these used 7.1 vCPU-hours."]}}